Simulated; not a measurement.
{"formula": "SrAu2Ga5", "space_group": "Immm", "property": "plasma frequency and Fermi velocity", "method": {"name": "r²SCAN", "program": "The DFT code and BoltzTraP2 26.3.1", "known_error": "In our tests on 28 metals, its plasma frequencies missed the measured ones by 13% in the median and were mostly too high, most of all in the magnets Fe and FeSn, at 1.7 and 2.6 times the measured."}, "notes": ["BoltzTraP2 interpolated the bands from 1976 irreducible k-points. The sums over the Fermi surface are at 300 K, without spin–orbit coupling. The plasma frequency is Drude's, unscreened. All electrons are taken to have one mean free path λ, which isn't calculated. Correlations that make electrons heavier are left out."], "values": {"plasma_frequency_eV": 5.17, "rms_fermi_velocity_1e5_m_per_s": 8.25, "resistivity_times_mean_free_path_1e-16_ohm_m2": 15.6, "lowest_plasma_frequency_eV": 4.58, "highest_plasma_frequency_eV": 5.81, "resistivity_times_mean_free_path_along_best_axis_1e-16_ohm_m2": 12.4, "resistivity_times_mean_free_path_along_worst_axis_1e-16_ohm_m2": 19.9}, "structure": {"cell": {"a": 4.247, "b": 7.363, "c": 10.187}, "sites": [["Sr", "2a", 0, 0, 0], ["Au", "4j", 0.5, 0, 0.2496], ["Ga", "2d", 0.5, 0, 0.5], ["Ga", "8l", 0, 0.1874, 0.3627]], "relaxed_in": "r²SCAN", "starting_structure": "a calculated one from the Open Quantum Materials Database"}, "ground_state": {"method": "r²SCAN", "program": "dft", "energy_above_hull_meV_per_atom": 70, "magnetic_order": "none"}, "notes_on_the_results": {"notes": ["The plasma frequency is 5.81 eV along a, 5.06 along c and 4.58 along b, with a root mean square of 5.17. On their own k-mesh, these sums have 0.30 states per eV and atom at the Fermi level.", "The resistivity times λ is 12.4 × 10⁻¹⁶ Ω m² along a, 16.4 along c and 19.9 along b, with a harmonic mean of 15.6."]}, "run_times": {"this_property": ["r²SCAN single point with band energies (8 atoms, 288 k-points, bands at 98 k-points): 24 s on 4 vCPUs (Intel Xeon).", "r²SCAN single point with band energies, 6 runs (8 atoms, 288 k-points): from 7 s (bands at 244 k-points) to 38 s (bands at 1,976 k-points) on 16 vCPUs, summing to 1.8 min.", "BoltzTraP2, band interpolation and Boltzmann transport, 4 runs (8 atoms, 4 bands): from 7 s (98 irreducible k-points) to 26 s (1,976 irreducible k-points) on 4 vCPUs (Intel Xeon), summing to 51 s.", "Together these used 34 vCPU-minutes."]}}